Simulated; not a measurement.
{"formula": "Ag2CrO4", "space_group": "Pnma", "property": "the gap and the moments in HISS, a hybrid with two range separations", "method": {"name": "a middle-range hybrid, starting from the crystal as relaxed in r²SCAN", "program": "dft", "run_in": "HISS", "in_general": "HISS has exact exchange only at middle range (Lucero et al., 2012). Spin–orbit coupling and zero-point motion are left out. Allowing for those, in our tests it usually beat HSE06 in main-group semiconductors above 1.5 eV (tetrahedral ones mostly within 0.3), copper and silver halides, and wide-gap ionic crystals, though there it stays too narrow. Narrower gaps were too wide, and transition-metal oxides' by up to 3 eV. The DFT code gives the levels and the moments, and our own scripts find the band edges among them.", "caveats": ["The authors of HISS fitted its three parameters partly to the band gaps of a small set of solids, and this crystal may have been among them."]}, "notes": ["The DFT code calculated the crystal as relaxed in r²SCAN, with no atom moved, in HISS, which has exact exchange only at middle range, on PBE: at most 36%, where two electrons are 0.8 Å apart, and none where they meet or are far apart."], "structure": {"cell": {"a": 10.028, "b": 6.942, "c": 5.51}, "sites": [["Ag", "4a", 0, 0, 0], ["Ag", "4c", 0.1355, 0.25, 0.5086], ["Cr", "4c", 0.3176, 0.25, 0.0223], ["O", "4c", 0.1534, 0.25, 0.0782], ["O", "4c", 0.3496, 0.25, 0.729], ["O", "8d", 0.1152, 0.5566, 0.6482]], "relaxed_in": "r²SCAN", "starting_structure": "a measured one from the Crystallography Open Database"}, "values": {"band_gap_by_HISS_in_eV": 2.91, "excess_of_the_least_direct_gap_over_the_band_gap_by_HISS_in_eV": 0.08}, "notes_on_the_results": {"notes": ["Band gap (HISS): 2.91 eV, indirect, from Γ to the zone-boundary point k = (0, 0.5, 0.5). The least direct gap is 2.99 eV, at a point near k = (0, 0, 0.33). r²SCAN's own gap is 1.49 eV, and its least direct gap is 1.58 eV. Here k is in the reciprocal axes of the conventional cell."]}, "run_times": {"this_calculation": ["HISS single point with band energies (28 atoms, 54 k-points, bands at 7 k-points): 8.6 min on 16 vCPUs (AMD EPYC)."]}}